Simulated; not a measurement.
{"defect": "F in place of O", "place": "2.0 Å from the electrode's outer plane at interface 1", "stack": "amorphous SiO₂ between TiN(001) electrodes with 1.7 more O per nm²", "series": ["F in place of O, in a stack of amorphous SiO₂ between TiN(001) electrodes with 1.7 more O per nm², by its depth", "Impurities in place of O at interface 1, in a stack of amorphous SiO₂ between TiN(001) electrodes with 1.7 more O per nm², by the element", "F in place of O at the interface, for amorphous SiO₂ between electrodes, by the electrode"], "model": "The clean cell has 266 atoms and an area of 116 Å², with sides of 10.8 and 10.8 Å. It repeats the electrode and the oxide with no vacuum, so it's a shorted capacitor with two interfaces, whose outer planes of metal are 20.8 Å apart. The electrode is 5 atomic planes of rock-salt TiN(001). It has r²SCAN's lattice. The oxide has 2 O atoms beyond its formula for each interface. The learned potential PET-MAD melted the oxide and cooled it over 19 ps to its bulk's density, with springs that kept the electrode whole, the silica fully bonded and the layers from mixing. r²SCAN took the lowest of 2 such stacks, tried 14 local disturbances on it (none of the last round lowered it by over 0.06 eV), and relaxed its atoms and period. It is one model, and a real interface has many structures. A barrier comes from a straight line through the oxide's inner potentials, extended towards the metal, though in a glass they can bend. ", "method": "Plane-wave PAW DFT, with waves that fade out about a cutoff of 510 eV and end at 561, a shifted 2×2×1 k-mesh and 0.2 eV of Gaussian smearing, extrapolated to none. The meta-GGA r²SCAN relaxed all the atoms. The screened hybrid HSE06, the meta-GGA LAK and the GGA PBEsol are single points on its structures. Each functional's last run had a search for lower electronic states, and a free spin unless a note says otherwise. A hybrid gives the oxide the widest gap of these, and is the least suited to the metal. The learned potential PET-MAD relaxed 29 starts at this site. r²SCAN relaxed 1 of the resulting forms. Before r²SCAN's lowest form was chosen, another learned potential relaxed 64 distortions of the best so far, and r²SCAN relaxed 3 of the new forms that it gave. The lattice is the clean stack's. Every formation energy includes r²SCAN's step to a 4×4×1 mesh, which is −0.00 eV. The oxide's band edges are its bulk's in the same functional, lined up by the potential at its inner atoms. A glass's lie in the tails of its bands. The cell is neutral, so any charge on the defect comes from the electrodes, whose Fermi level sets it. Every value is for this cell's 8.6 × 10¹³ defects per cm², with no correction to a lone defect. Inside the oxide that density favours smaller charges, lowers a positive defect's levels and raises a negative one's. No value has vibrations or temperature.", "known_errors": "Against 10 measured barriers for electrons, in stacks with stoichiometric interfaces, HSE06 was 1.34 eV off on average (42% of their size), mostly too low. That failed our check, as it did no better between like cases than predicting no change. Against 8 measured barriers for electrons, in stacks with oxidised interfaces, HSE06 was 0.80 eV off on average (25% of their size), mostly too low. That failed our check, as it did no better between like cases than predicting no change. A defect's shift of the barrier had the measured sign in 9 of 9 cases in HSE06, as a median over sites, though 7 of those medians were under 0.1 eV. No formation energy or size of a shift was checked. Where this model's barriers differ from a real gate's, a defect inside the oxide can take another charge there, and its energy differs by about its charge times that. In r²SCAN, doubling the cell's area (at one k-point) lowered the formation energies of charged defects inside the oxide by 0.07 to 0.21 eV in HfO₂ (four cases, averaging 3.5% of their mean size) and by 0.4 to 0.5 eV in SiO₂ (three, 23%). It moved two in amorphous Al₂O₃ by −0.1 and +0.7 eV, the second of which had rebuilt the small cell's glass, and two at an interface by up to 0.06 eV. A harder search, from other random starts, agreed within 0.02 eV in 22 of 23 sampled cases, and lowered one O vacancy in a glass by 1.4 eV (23%). Both used only PET-MAD. Further starts from another learned potential lowered 5 of 50 cases by over 0.1 eV, by a median of 0.4 eV (19%) and up to 4.8, and the method says whether this case had those. No search annealed, so a lower form can still be missed, above all in a glass.", "conventions": "A formation energy exchanges atoms with F₂ molecules and O₂ molecules. Edges and peaks count from the Fermi level, and the near atoms' places from the defect, with z rising through the oxide from interface 1 to 2. The barrier runs from the Fermi level to the oxide's conduction edge. The bands' shift fades towards a far electrode because the two are shorted. The barrier's shift follows that of the bands back to the nearer interface, and a positive one raises the electrode's effective work function. A peak is one in the density of Kohn–Sham states on the oxide's atoms near the defect, between −5 and +2.8 eV, and isn't a charge transition level. An orbital of both spins that lay wholly on those atoms would count as two states.", "the_site_in_the_clean_stack_in_r²SCAN": [{"atom": "O241", "bonds_angstrom": ["Si 1.64", "Si 1.66", "Ti 2.15"], "bader_charge": -1.68}], "formation_energy_eV": {"HSE06": 0.78, "LAK": 0.46, "r²SCAN": 0.76, "PBEsol": 0.89}, "electron_barrier_of_the_clean_interface_eV": {"HSE06": 2.65, "LAK": 2.2, "r²SCAN": 2.47, "PBEsol": 2.19}, "shift_of_that_barrier_eV": {"HSE06": 0.15, "LAK": 0.14, "r²SCAN": 0.13, "PBEsol": 0.13}, "agreement_of_the_functionals": {"formation_energy": "the same sign in all, with a spread of 0.43 eV, or 60% of its mean size", "shift_of_the_barrier": "the same sign in all, with a spread of 0.02 eV, or 15% of its mean size"}, "relaxed_structure": {"r²SCAN": {"bonds_angstrom": {"F267": {"Si185": 1.65, "Ti116": 2.21}}, "new_bonds_between_host_atoms_angstrom": {"Ti124–Si259": 2.57, "Ti125–O176": 1.98}, "broken_bonds_angstrom": {"Ti129–O176": 3.32}, "largest_move_of_a_host_atom_angstrom": {"within 5 Å": 1.62, "beyond": 0.23}, "near_atoms_angstrom": {"F267": [0.0, 0.0, 0.0], "Si185": [1.19, 0.87, 0.74], "Ti116": [-0.67, 0.11, -2.11], "O249": [0.88, 0.4, 2.27], "O171": [0.74, 2.39, 0.25], "N122": [1.34, 0.55, -2.15], "O202": [-0.42, -1.83, 1.88], "O176": [2.66, 0.64, 0.15], "N111": [-0.29, -1.96, -2.05], "O142": [-2.64, -0.07, 1.3], "O138": [-1.27, 2.23, 1.78], "Si253": [0.23, -0.91, 3.04], "N106": [-1.16, 2.18, -2.05], "Ti129": [1.78, -1.55, -2.19], "O236": [-2.34, -2.28, 0.07], "N112": [-2.76, -0.31, -1.74], "Si164": [-1.27, -2.95, 1.12]}}}, "other_minima_without_the_electronic_search": {"r²SCAN": [{"eV_higher": 0.22, "bonded_to": "one Si and one Ti"}, {"eV_higher": 0.98, "bonded_to": "one Si and one Ti"}]}, "electrons": {"HSE06": {"oxide_edges_nearest_the_defect_in_the_clean_stack_eV": {"valence": -4.82, "conduction": 2.66}, "those_edges_as_the_layer_of_defects_shifts_them_eV": {"valence": -4.7, "conduction": 2.77}, "peaks_that_it_adds_in_that_gap": "none found", "bader_electrons_gained_by_the_electrode": -0.5, "bader_charges": {"F267": -0.89, "Si185": 3.32, "Ti116": 1.98}, "their_changes_from_the_clean_stack": {"Si185": 0.01, "Ti116": 0.06}, "spin_on_the_near_atoms_muB": 0.0, "shift_of_the_oxide's_bands_eV_by_distance_from_that_interface": {"5 Å": 0.12, "9 Å": 0.1, "12 Å": 0.09, "14 Å": 0.07, "17 Å": 0.05}}, "LAK": {"oxide_edges_nearest_the_defect_in_the_clean_stack_eV": {"valence": -4.02, "conduction": 2.2}, "those_edges_as_the_layer_of_defects_shifts_them_eV": {"valence": -3.92, "conduction": 2.3}, "peaks_that_it_adds_in_that_gap": "none found", "bader_electrons_gained_by_the_electrode": -0.52, "bader_charges": {"F267": -0.9, "Si185": 3.36, "Ti116": 1.99}, "their_changes_from_the_clean_stack": {"Si185": 0.01, "Ti116": 0.05}, "spin_on_the_near_atoms_muB": 0.0, "shift_of_the_oxide's_bands_eV_by_distance_from_that_interface": {"5 Å": 0.1, "9 Å": 0.09, "12 Å": 0.08, "14 Å": 0.07, "17 Å": 0.04}}, "r²SCAN": {"oxide_edges_nearest_the_defect_in_the_clean_stack_eV": {"valence": -3.89, "conduction": 2.47}, "those_edges_as_the_layer_of_defects_shifts_them_eV": {"valence": -3.79, "conduction": 2.57}, "peaks_that_it_adds_in_that_gap": "none found", "bader_electrons_gained_by_the_electrode": -0.5, "bader_charges": {"F267": -0.89, "Si185": 3.33, "Ti116": 1.93}, "their_changes_from_the_clean_stack": {"Si185": 0.01, "Ti116": 0.06}, "spin_on_the_near_atoms_muB": 0.0, "shift_of_the_oxide's_bands_eV_by_distance_from_that_interface": {"5 Å": 0.1, "9 Å": 0.09, "12 Å": 0.08, "14 Å": 0.06, "17 Å": 0.04}}, "PBEsol": {"oxide_edges_nearest_the_defect_in_the_clean_stack_eV": {"valence": -3.44, "conduction": 2.19}, "those_edges_as_the_layer_of_defects_shifts_them_eV": {"valence": -3.35, "conduction": 2.28}, "peaks_that_it_adds_in_that_gap": "none found", "bader_electrons_gained_by_the_electrode": -0.46, "bader_charges": {"F267": -0.87, "Si185": 3.24, "Ti116": 1.83}, "their_changes_from_the_clean_stack": {"Si185": 0.01, "Ti116": 0.05}, "spin_on_the_near_atoms_muB": 0.0, "shift_of_the_oxide's_bands_eV_by_distance_from_that_interface": {"5 Å": 0.09, "9 Å": 0.08, "12 Å": 0.07, "14 Å": 0.06, "17 Å": 0.04}}}, "run_times": ["search of the defect's forms with the learned potential PET-MAD (266 atoms): 318 s on 16 vCPUs (AMD EPYC).", "relaxation with r²SCAN, 5 runs (266 atoms): 79 to 402 s each on 16 vCPUs (AMD EPYC, Intel Xeon).", "single point with r²SCAN, 4 runs (266 atoms): 369 to 1,969 s each on 16 vCPUs (AMD EPYC, Intel Xeon).", "relaxations with a learned potential, and not DFT (266 atoms): 18 s on one shared H100.", "single point with HSE06, 2 runs (266 atoms): 167 to 231 s each on one H200.", "single point with LAK, 2 runs (266 atoms): 733 to 1,846 s each on 16 vCPUs (AMD EPYC, Intel Xeon).", "single point with PBEsol, 2 runs (266 atoms): 420 to 1,386 s each on 16 vCPUs (AMD EPYC, Intel Xeon)."]}